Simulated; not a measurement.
{"formula": "TaMnRuGe", "space_group": "F-43m", "property": "Mössbauer parameters", "of": {"nucleus": "99Ru"}, "method": {"name": "r²SCAN", "program": "dft", "known_error": "In our tests its isomer shifts missed 11 measured ones by 0.06 mm/s on average, of a range of 1.9."}, "notes": ["The parameters are for atoms at rest. Velocities are for the γ ray of 89.4 keV.", "The isomer shift is against Ru metal, from the density at the nucleus by a straight line that is fitted to the measured shifts of 11 sites. Four of those are complex ions, which we calculated in salts of our own choice.", "The values leave out spin–orbit coupling.", "The remaining notes are on the crystal's structure and ground state.", "In an intermetallic compound, boride, carbide or silicide of a transition metal, the gap in r²SCAN can be too wide as well as too narrow."], "values": {"sites": {"Ru": {"isomer_shift_mm_per_s": -0.33, "quadrupole_coupling_mm_per_s": 0}}}, "structure": {"cell": {"a": 6.038}, "sites": [["Ta", "4a", 0, 0, 0], ["Mn", "4c", 0.25, 0.25, 0.25], ["Ru", "4d", 0.75, 0.75, 0.75], ["Ge", "4b", 0.5, 0.5, 0.5]], "relaxed_in": "r²SCAN", "starting_structure": "a calculated one from the Open Quantum Materials Database"}, "ground_state": {"method": "r²SCAN", "program": "dft", "energy_above_hull_meV_per_atom": 96, "magnetic_order": "none"}, "notes_on_the_results": {"notes": ["By Löwdin's projections, Ru's d orbitals hold 7.48 electrons. These counts move charge from anions to cations, so they compare only between sites with like neighbours, and to about 0.03 electron."]}, "run_times": {"this_property": ["r²SCAN single point with electric field gradients, 2 runs (4 atoms): 15 s (19×19×19 k-mesh) and 34 s (26×26×26 k-mesh) on 4 vCPUs (AMD EPYC).", "r²SCAN single point (4 atoms, 16×16×16 k-mesh): 14 s on 4 vCPUs (AMD EPYC).", "Together these used 4.2 vCPU-minutes."]}}